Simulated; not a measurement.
{"material": "amorphous Al₀.₈Si₀.₂O₀.₉₇N₀.₄₂ on Si", "family": "amorphous insulators on silicon, germanium and other cubic channels", "design": {"channel": "Si", "host": "Al", "guest": "Si", "share": 0.2, "nitrogen": 0.3}, "what": "one periodic stack of amorphous Al₀.₈Si₀.₂O₀.₉₇N₀.₄₂ and Si(001), with two interfaces", "formula": "Al48N30O67Si100", "method": "A stack is periodic, with two abrupt interfaces on Si(001), and has no native oxide, interlayer, hydrogen or fixed charge. The insulator has just enough extra anions to take the electrons of the faces' cut bonds. The insulator was melted and quenched between the faces by the learned potential PET-MAD, with every mass set to 25 u, under restraints that keep the channel whole, its back bonds free of anions, the anions apart and the film unpolarised. Then r²SCAN relaxed it for up to about eight steps at one k-point, with the channel's inner planes held, and lined up the two sides by the potentials at their atoms. The insulator's edges are medians over 6 cells of the glass alone, which PET-MAD quenched and r²SCAN relaxed. They are from PBE0 with 1/ε∞ of exact exchange, in one snapshot of PET-MAD's zero-point and 300 K vibrations. The channel's edges are HSE06's at r²SCAN's lattice, with the valence edge raised as spin–orbit coupling raises r²SCAN's. The code is our DFT code, but for the channel's lattice and spin–orbit shift and the glass's ε∞, which are VASP's.", "check_against_measurements": {"summary": "This method failed its check, against internal photoemission from one group on 12 channels and photoemission from seven groups on silicon. Between channels, a change in the insulator's conduction edge over the channel's valence edge was 0.68 eV off (root mean square), where 0.5 was allowed and predicting no change gives 0.70. A change of insulator was 0.69 eV off for electrons, against 0.64, and 0.87 for holes, against 0.92. Without silica, both were about twice as far off as predicting no change. Against internal photoemission, the conduction edges of insulators other than silica lay 0.5 eV too low on silicon, on average, and 0.5 eV too high on germanium. Barriers for holes were 0.7 eV too high on average, and Al₂O₃'s and HfO₂'s on silicon 0.9 to 2.3 eV too high. Nine of the alloy channels weren't compared, SiGe among them. The channel's gap, which the barrier for electrons subtracts, is unchecked, as are the density, the permittivity and the bonds.", "properties": {}}, "caveats": ["The potential feels no long-range field, and it sets where the ions near the interface end up, and so the interface's dipole. Melting eight pairs again in r²SCAN moved their mean barriers by up to 0.7 eV, and the standard errors leave that out.", "A stack has a gap if r²SCAN gives it over 0.3 eV at its one k-point. The others are averaged in, and the mean is unsound if they are the majority.", "By our own rule, a cell is partly crystallised if its cations' strongest Bragg peak is over half a perfect crystal's. Glassy ones have 0.15 to 0.4 of it, and some lie between.", "The hybrid's gaps of these glasses can miss those of real films by about 2 eV either way. Silica's is 9.9 eV against a measured 8.9 (Afanas'ev and Stesmans, 2000)."], "why_null": "On silicon, melts by this potential put the conduction edges of Al₂O₃, AlN and ZrO₂ 0.9 to 1.7 eV below those from internal photoemission, so such melts' barriers are left null where the cations are mostly Al or mostly Zr.", "against_photoemission": "This very pair wasn't compared. In the check's Al₂O₃ on Si, the insulator's conduction edge over the channel's valence edge is 1.37 eV below the median of 4 series of measurements (whose values span 0.6 eV), and the barrier for holes is 1.87 eV above the median of 6 series of measurements (whose values span 1.0 eV). Nitrogen moves the valence edge, and this design may miss by another amount.", "this_stack": {"electron_barrier_ev": null, "hole_barrier_ev": null, "r2scan_gap_at_one_k_point_ev": 0.046}, "mean_of_all_stacks": {"electron_barrier_ev": null, "hole_barrier_ev": null, "percent_with_a_gap": 70.0}, "partly_crystallised": false, "strongest_bragg_peak_of_the_cations": 0.185, "mean_atom_of_the_channel_faces": {"bonds_to_insulator_anions": 1.875, "bonds_to_insulator_cations": 0.25, "bonds_along_the_face": 0.0, "share_with_under_four_bonds": 0.125}, "largest_force_left_ev_angstrom": 0.075, "quench_ps": 13.8, "structure_from_learned_potential": {"lattice_angstrom": [[10.88, 0.0, 0.0], [0.0, 10.88, 0.0], [0.0, 0.0, 32.63]], "sites_fractional": [["Si", 0.0188, 0.0326, 0.4255], ["Si", 0.2507, 0.2234, 0.4209], ["Si", 0.9904, 0.4825, 0.4185], ["Si", 0.2696, 0.7696, 0.4126], ["Si", 0.4861, 0.9807, 0.4139], ["Si", 0.7631, 0.2976, 0.4185], ["Si", 0.524, 0.5109, 0.4128], ["Si", 0.7355, 0.7152, 0.421], ["Si", 0.1347, 0.3692, 0.3797], ["Si", 0.3766, 0.1217, 0.3733], ["Si", 0.1169, 0.8839, 0.3783], ["Si", 0.3813, 0.6275, 0.3737], ["Si", 0.6266, 0.3754, 0.3702], ["Si", 0.8775, 0.1373, 0.3816], ["Si", 0.6348, 0.8681, 0.3787], ["Si", 0.8809, 0.6239, 0.3748], ["Si", 0.0026, 0.252, 0.3356], ["Si", 0.2466, 0.9977, 0.3335], ["Si", 0.0013, 0.7543, 0.3343], ["Si", 0.2503, 0.4986, 0.3352], ["Si", 0.4988, 0.2479, 0.3322], ["Si", 0.7557, 0.0045, 0.3376], ["Si", 0.5069, 0.7533, 0.3333], ["Si", 0.7546, 0.5039, 0.3319], ["Si", 0.125, 0.125, 0.2917], ["Si", 0.375, 0.375, 0.2917], ["Si", 0.125, 0.625, 0.2917], ["Si", 0.375, 0.875, 0.2917], ["Si", 0.625, 0.125, 0.2917], ["Si", 0.875, 0.375, 0.2917], ["Si", 0.625, 0.625, 0.2917], ["Si", 0.875, 0.875, 0.2917], ["Si", 0.0, 0.0, 0.2501], ["Si", 0.25, 0.25, 0.2501], ["Si", 0.0, 0.5, 0.2501], ["Si", 0.25, 0.75, 0.2501], ["Si", 0.5, 0.0, 0.2501], ["Si", 0.75, 0.25, 0.2501], ["Si", 0.5, 0.5, 0.2501], ["Si", 0.75, 0.75, 0.2501], ["Si", 0.125, 0.375, 0.2084], ["Si", 0.375, 0.125, 0.2084], ["Si", 0.125, 0.875, 0.2084], ["Si", 0.375, 0.625, 0.2084], ["Si", 0.625, 0.375, 0.2084], ["Si", 0.875, 0.125, 0.2084], ["Si", 0.625, 0.875, 0.2084], ["Si", 0.875, 0.625, 0.2084], ["Si", 0.0, 0.25, 0.1667], ["Si", 0.25, 0.0, 0.1667], ["Si", 0.0, 0.75, 0.1667], ["Si", 0.25, 0.5, 0.1667], ["Si", 0.5, 0.25, 0.1667], ["Si", 0.75, 0.0, 0.1667], ["Si", 0.5, 0.75, 0.1667], ["Si", 0.75, 0.5, 0.1667], ["Si", 0.125, 0.125, 0.125], ["Si", 0.375, 0.375, 0.125], ["Si", 0.125, 0.625, 0.125], ["Si", 0.375, 0.875, 0.125], ["Si", 0.625, 0.125, 0.125], ["Si", 0.875, 0.375, 0.125], ["Si", 0.625, 0.625, 0.125], ["Si", 0.875, 0.875, 0.125], ["Si", 0.0021, 0.9942, 0.0849], ["Si", 0.2523, 0.2547, 0.0824], ["Si", 0.9956, 0.4985, 0.0804], ["Si", 0.243, 0.7605, 0.0832], ["Si", 0.4972, 0.9981, 0.0821], ["Si", 0.7534, 0.2518, 0.0856], ["Si", 0.4953, 0.5057, 0.084], ["Si", 0.7478, 0.754, 0.0802], ["Si", 0.1306, 0.3779, 0.038], ["Si", 0.3767, 0.1283, 0.0405], ["Si", 0.122, 0.8847, 0.0379], ["Si", 0.3712, 0.6381, 0.0438], ["Si", 0.6336, 0.3849, 0.0472], ["Si", 0.8785, 0.1219, 0.0471], ["Si", 0.6234, 0.8834, 0.0367], ["Si", 0.8636, 0.6202, 0.0369], ["Si", 0.0225, 0.2169, 0.0043], ["Si", 0.2053, 0.0617, 0.9987], ["Si", 0.0125, 0.7287, 0.9994], ["Si", 0.2355, 0.5366, 0.9981], ["Si", 0.5326, 0.2459, 0.0054], ["Si", 0.731, 0.0477, 0.9991], ["Si", 0.5032, 0.7406, 0.9971], ["Si", 0.7057, 0.5188, 0.9923], ["Si", 0.8466, 0.2186, 0.6723], ["O", 0.0648, 0.7393, 0.8823], ["Si", 0.1692, 0.0311, 0.9085], ["Al", 0.8645, 0.284, 0.8554], ["O", 0.0219, 0.3044, 0.8528], ["O", 0.2676, 0.156, 0.6556], ["N", 0.8218, 0.175, 0.721], ["O", 0.7002, 0.7071, 0.5646], ["Al", 0.7203, 0.5315, 0.5652], ["O", 0.738, 0.1547, 0.6413], ["O", 0.5336, 0.2672, 0.6855], ["O", 0.4061, 0.4484, 0.7313], ["N", 0.4959, 0.0324, 0.6478], ["O", 0.2461, 0.6041, 0.6955], ["Al", 0.4237, 0.1362, 0.7755], ["O", 0.3327, 0.4038, 0.5609], ["Al", 0.9241, 0.3805, 0.5447], ["Al", 0.5229, 0.6011, 0.487], ["O", 0.4994, 0.9877, 0.8992], ["Al", 0.9041, 0.2754, 0.7586], ["N", 0.7222, 0.4373, 0.9457], ["O", 0.232, 0.3902, 0.8844], ["Al", 0.1455, 0.6111, 0.6534], ["Al", 0.6305, 0.3023, 0.6371], ["Al", 0.7965, 0.9221, 0.7282], ["O", 0.6187, 0.5806, 0.7973], ["Si", 0.2032, 0.4788, 0.562], ["O", 0.0514, 0.2083, 0.7553], ["Al", 0.9133, 0.8298, 0.4887], ["O", 0.8746, 0.4861, 0.5877], ["N", 0.7462, 0.7657, 0.75], ["Si", 0.1163, 0.1053, 0.6586], ["N", 0.2615, 0.0346, 0.9514], ["N", 0.617, 0.8855, 0.8336], ["Al", 0.7305, 0.79, 0.8614], ["Al", 0.4148, 0.1365, 0.6934], ["O", 0.7821, 0.907, 0.6744], ["Al", 0.9739, 0.835, 0.9112], ["N", 0.8959, 0.7991, 0.6047], ["O", 0.0888, 0.0109, 0.6227], ["Al", 0.8618, 0.0383, 0.9122], ["N", 0.4983, 0.4792, 0.9022], ["Al", 0.0525, 0.854, 0.6094], ["O", 0.8276, 0.8844, 0.8895], ["O", 0.4532, 0.3383, 0.9779], ["O", 0.5192, 0.0119, 0.4615], ["O", 0.2902, 0.6094, 0.7753], ["N", 0.6338, 0.5965, 0.4399], ["N", 0.7804, 0.4578, 0.5179], ["Si", 0.6516, 0.4882, 0.8995], ["O", 0.21, 0.8057, 0.8204], ["Al", 0.7234, 0.2952, 0.5099], ["O", 0.1652, 0.4283, 0.7415], ["O", 0.8016, 0.0008, 0.9596], ["N", 0.1398, 0.124, 0.4402], ["Al", 0.486, 0.2986, 0.4756], ["O", 0.1981, 0.1442, 0.8756], ["O", 0.6354, 0.4998, 0.722], ["O", 0.6943, 0.6328, 0.8822], ["O", 0.4663, 0.4593, 0.4592], ["Al", 0.2582, 0.9689, 0.8297], ["Si", 0.1706, 0.2849, 0.8572], ["O", 0.9466, 0.7705, 0.9585], ["O", 0.9973, 0.2003, 0.6612], ["Si", 0.2865, 0.5265, 0.7354], ["Al", 0.1691, 0.8585, 0.6917], ["Si", 0.1322, 0.6426, 0.4863], ["N", 0.4856, 0.754, 0.5037], ["N", 0.7254, 0.4079, 0.8571], ["Al", 0.1794, 0.7226, 0.7751], ["Al", 0.5313, 0.7168, 0.556], ["N", 0.3344, 0.2323, 0.4668], ["O", 0.4367, 0.021, 0.7338], ["O", 0.6021, 0.1455, 0.8492], ["Al", 0.8963, 0.7474, 0.7768], ["O", 0.1227, 0.6303, 0.9885], ["Al", 0.5351, 0.3633, 0.7306], ["Al", 0.4942, 0.3902, 0.5667], ["N", 0.8571, 0.414, 0.4361], ["O", 0.3139, 0.5222, 0.9549], ["N", 0.0638, 0.7691, 0.6615], ["Al", 0.7336, 0.5672, 0.8321], ["Al", 0.8989, 0.4878, 0.6396], ["Al", 0.0332, 0.524, 0.7289], ["N", 0.9507, 0.9832, 0.4688], ["Si", 0.2045, 0.7644, 0.87], ["O", 0.6616, 0.2684, 0.4579], ["O", 0.2204, 0.5927, 0.5248], ["O", 0.0315, 0.5043, 0.672], ["O", 0.5072, 0.7779, 0.7471], ["Al", 0.7071, 0.1554, 0.7618], ["Al", 0.267, 0.708, 0.5758], ["Al", 0.0609, 0.0396, 0.755], ["O", 0.2411, 0.2836, 0.8129], ["Al", 0.2249, 0.1158, 0.4884], ["N", 0.2568, 0.9104, 0.8849], ["O", 0.93, 0.2689, 0.9691], ["Al", 0.4041, 0.8972, 0.6244], ["Al", 0.6694, 0.0033, 0.6405], ["Al", 0.7826, 0.4826, 0.7037], ["Al", 0.39, 0.8674, 0.7238], ["Al", 0.3969, 0.1386, 0.6152], ["Si", 0.783, 0.8391, 0.574], ["Al", 0.6235, 0.8612, 0.779], ["N", 0.66, 0.181, 0.9823], ["O", 0.8245, 0.6127, 0.6709], ["O", 0.1235, 0.0784, 0.5333], ["N", 0.0224, 0.9982, 0.9132], ["O", 0.3736, 0.8741, 0.4299], ["Al", 0.3314, 0.5082, 0.8955], ["Si", 0.2219, 0.973, 0.5526], ["Al", 0.646, 0.2809, 0.8244], ["O", 0.4928, 0.2604, 0.6046], ["Al", 0.7788, 0.2725, 0.9494], ["O", 0.2947, 0.6543, 0.8793], ["Al", 0.3797, 0.9294, 0.928], ["O", 0.2369, 0.8358, 0.7405], ["Si", 0.5404, 0.0112, 0.8529], ["N", 0.1697, 0.8415, 0.5699], ["O", 0.2325, 0.7015, 0.4549], ["N", 0.8164, 0.714, 0.4656], ["Al", 0.8818, 0.7664, 0.6582], ["N", 0.8053, 0.2352, 0.8029], ["O", 0.832, 0.7022, 0.8257], ["N", 0.5617, 0.2476, 0.7732], ["N", 0.0292, 0.6656, 0.7586], ["O", 0.5456, 0.5482, 0.5402], ["N", 0.5752, 0.6052, 0.9829], ["O", 0.0403, 0.7427, 0.5027], ["O", 0.6294, 0.432, 0.5995], ["O", 0.5582, 0.3006, 0.5244], ["O", 0.3283, 0.0238, 0.5857], ["O", 0.1724, 0.0334, 0.7916], ["N", 0.1941, 0.5775, 0.6023], ["Al", 0.7899, 0.5424, 0.47], ["O", 0.324, 0.8678, 0.672], ["N", 0.4202, 0.7613, 0.5935], ["O", 0.6788, 0.9281, 0.5937], ["Al", 0.1974, 0.2789, 0.7626], ["O", 0.8975, 0.4351, 0.7409], ["O", 0.8184, 0.1945, 0.9003], ["Al", 0.4767, 0.4821, 0.9572], ["O", 0.4315, 0.8147, 0.9613], ["O", 0.3044, 0.9759, 0.5083], ["Al", 0.6169, 0.6454, 0.7498], ["O", 0.0593, 0.534, 0.4612], ["O", 0.6761, 0.9989, 0.7553], ["O", 0.4123, 0.0327, 0.8196], ["O", 0.1168, 0.0191, 0.7016], ["Al", 0.9336, 0.0706, 0.5173], ["O", 0.9382, 0.9253, 0.7573], ["N", 0.864, 0.2199, 0.5303], ["O", 0.3252, 0.21, 0.7381], ["N", 0.7953, 0.3669, 0.6628], ["O", 0.0838, 0.399, 0.549], ["Al", 0.4291, 0.8937, 0.4842], ["O", 0.8485, 0.9105, 0.5341]]}, "structure_after_r2scan": {"lattice_angstrom": [[10.88, 0.0, 0.0], [0.0, 10.88, 0.0], [0.0, 0.0, 32.63]], "sites_fractional": [["Si", 0.0156, 0.0285, 0.4251], ["Si", 0.2472, 0.2194, 0.4206], ["Si", 0.9878, 0.4807, 0.4175], ["Si", 0.2671, 0.7674, 0.412], ["Si", 0.4841, 0.9782, 0.4136], ["Si", 0.7599, 0.2951, 0.4174], ["Si", 0.5209, 0.5077, 0.412], ["Si", 0.731, 0.7132, 0.4206], ["Si", 0.1325, 0.3674, 0.3794], ["Si", 0.3753, 0.1205, 0.3732], ["Si", 0.1143, 0.8815, 0.3781], ["Si", 0.3784, 0.6245, 0.3736], ["Si", 0.6241, 0.3731, 0.3694], ["Si", 0.8756, 0.1352, 0.3815], ["Si", 0.6329, 0.8674, 0.3782], ["Si", 0.8782, 0.6235, 0.3746], ["Si", 0.0008, 0.2505, 0.3356], ["Si", 0.2452, 0.9961, 0.3335], ["Si", 0.9998, 0.7522, 0.3339], ["Si", 0.2482, 0.4969, 0.3347], ["Si", 0.4969, 0.2459, 0.3318], ["Si", 0.7544, 0.0038, 0.337], ["Si", 0.5047, 0.7516, 0.3334], ["Si", 0.7534, 0.503, 0.3318], ["Si", 0.125, 0.125, 0.2917], ["Si", 0.375, 0.375, 0.2917], ["Si", 0.125, 0.625, 0.2917], ["Si", 0.375, 0.875, 0.2917], ["Si", 0.625, 0.125, 0.2917], ["Si", 0.875, 0.375, 0.2917], ["Si", 0.625, 0.625, 0.2917], ["Si", 0.875, 0.875, 0.2917], ["Si", 0.0, 0.0, 0.2501], ["Si", 0.25, 0.25, 0.2501], ["Si", 0.0, 0.5, 0.2501], ["Si", 0.25, 0.75, 0.2501], ["Si", 0.5, 0.0, 0.2501], ["Si", 0.75, 0.25, 0.2501], ["Si", 0.5, 0.5, 0.2501], ["Si", 0.75, 0.75, 0.2501], ["Si", 0.125, 0.375, 0.2084], ["Si", 0.375, 0.125, 0.2084], ["Si", 0.125, 0.875, 0.2084], ["Si", 0.375, 0.625, 0.2084], ["Si", 0.625, 0.375, 0.2084], ["Si", 0.875, 0.125, 0.2084], ["Si", 0.625, 0.875, 0.2084], ["Si", 0.875, 0.625, 0.2084], ["Si", 0.0, 0.25, 0.1667], ["Si", 0.25, 0.0, 0.1667], ["Si", 0.0, 0.75, 0.1667], ["Si", 0.25, 0.5, 0.1667], ["Si", 0.5, 0.25, 0.1667], ["Si", 0.75, 0.0, 0.1667], ["Si", 0.5, 0.75, 0.1667], ["Si", 0.75, 0.5, 0.1667], ["Si", 0.125, 0.125, 0.125], ["Si", 0.375, 0.375, 0.125], ["Si", 0.125, 0.625, 0.125], ["Si", 0.375, 0.875, 0.125], ["Si", 0.625, 0.125, 0.125], ["Si", 0.875, 0.375, 0.125], ["Si", 0.625, 0.625, 0.125], ["Si", 0.875, 0.875, 0.125], ["Si", 0.0011, 0.9938, 0.0849], ["Si", 0.2523, 0.2549, 0.0822], ["Si", 0.9962, 0.4976, 0.0805], ["Si", 0.2431, 0.7593, 0.0829], ["Si", 0.4974, 0.9975, 0.0819], ["Si", 0.7538, 0.2509, 0.0856], ["Si", 0.4957, 0.5046, 0.084], ["Si", 0.748, 0.7521, 0.0803], ["Si", 0.1281, 0.3762, 0.0376], ["Si", 0.3745, 0.1263, 0.0406], ["Si", 0.1209, 0.8833, 0.0379], ["Si", 0.3702, 0.6338, 0.0435], ["Si", 0.6345, 0.3841, 0.0472], ["Si", 0.8779, 0.1217, 0.047], ["Si", 0.6233, 0.8801, 0.037], ["Si", 0.8624, 0.6167, 0.0373], ["Si", 0.0217, 0.2154, 0.0038], ["Si", 0.203, 0.0583, 0.9986], ["Si", 0.0114, 0.7263, 0.9999], ["Si", 0.2321, 0.5338, 0.9979], ["Si", 0.532, 0.2415, 0.0053], ["Si", 0.7315, 0.0427, 0.9998], ["Si", 0.5026, 0.7364, 0.9975], ["Si", 0.7041, 0.5138, 0.9912], ["Si", 0.8364, 0.2092, 0.6715], ["O", 0.056, 0.7268, 0.882], ["Si", 0.1635, 0.0148, 0.9083], ["Al", 0.8597, 0.2717, 0.8544], ["O", 0.0195, 0.2859, 0.8515], ["O", 0.2572, 0.146, 0.6545], ["N", 0.8102, 0.1675, 0.72], ["O", 0.6949, 0.6994, 0.5637], ["Al", 0.7122, 0.523, 0.5641], ["O", 0.7283, 0.1454, 0.6401], ["O", 0.5248, 0.2574, 0.6847], ["O", 0.3969, 0.4386, 0.7304], ["N", 0.487, 0.0237, 0.647], ["O", 0.2369, 0.5918, 0.6948], ["Al", 0.4124, 0.1262, 0.7755], ["O", 0.3265, 0.3971, 0.5591], ["Al", 0.918, 0.3737, 0.5436], ["Al", 0.52, 0.596, 0.4865], ["O", 0.4918, 0.9791, 0.8986], ["Al", 0.8951, 0.2645, 0.7576], ["N", 0.7202, 0.4303, 0.9451], ["O", 0.2327, 0.3654, 0.8841], ["Al", 0.1374, 0.5999, 0.6526], ["Al", 0.6208, 0.2938, 0.6365], ["Al", 0.7867, 0.9096, 0.7274], ["O", 0.6128, 0.5665, 0.7963], ["Si", 0.1972, 0.4721, 0.5607], ["O", 0.042, 0.1962, 0.754], ["Al", 0.9088, 0.8254, 0.4882], ["O", 0.8676, 0.4768, 0.5866], ["N", 0.7367, 0.7545, 0.7488], ["Si", 0.1069, 0.0952, 0.658], ["N", 0.2558, 0.0282, 0.9505], ["N", 0.6085, 0.8739, 0.833], ["Al", 0.722, 0.7797, 0.8612], ["Al", 0.4092, 0.125, 0.6933], ["O", 0.772, 0.8959, 0.6734], ["Al", 0.9662, 0.824, 0.9107], ["N", 0.8896, 0.7906, 0.6037], ["O", 0.0787, 0.0021, 0.6217], ["Al", 0.8557, 0.0282, 0.9119], ["N", 0.4927, 0.4695, 0.9022], ["Al", 0.0459, 0.845, 0.6085], ["O", 0.8189, 0.8738, 0.8896], ["O", 0.4533, 0.3369, 0.979], ["O", 0.5189, 0.0064, 0.4613], ["O", 0.2792, 0.5986, 0.775], ["N", 0.6296, 0.5946, 0.4385], ["N", 0.775, 0.4509, 0.5166], ["Si", 0.646, 0.4776, 0.8992], ["O", 0.1971, 0.798, 0.8205], ["Al", 0.7181, 0.2877, 0.5091], ["O", 0.1561, 0.4165, 0.7408], ["O", 0.7991, 0.995, 0.9598], ["N", 0.1381, 0.1183, 0.4392], ["Al", 0.4826, 0.2928, 0.4745], ["O", 0.1959, 0.1181, 0.8705], ["O", 0.6256, 0.4901, 0.7205], ["O", 0.6872, 0.6223, 0.8815], ["O", 0.4642, 0.4542, 0.4581], ["Al", 0.2456, 0.9674, 0.8316], ["Si", 0.1681, 0.2655, 0.8553], ["O", 0.9428, 0.7653, 0.959], ["O", 0.9874, 0.19, 0.6603], ["Si", 0.277, 0.5156, 0.7351], ["Al", 0.16, 0.8466, 0.6912], ["Si", 0.1287, 0.6398, 0.4857], ["N", 0.4822, 0.7486, 0.503], ["N", 0.7198, 0.3973, 0.8566], ["Al", 0.1693, 0.7129, 0.7755], ["Al", 0.5259, 0.7112, 0.5556], ["N", 0.3312, 0.2265, 0.4662], ["O", 0.428, 0.0094, 0.7336], ["O", 0.5956, 0.1337, 0.8479], ["Al", 0.887, 0.7367, 0.7758], ["O", 0.123, 0.6309, 0.9876], ["Al", 0.5255, 0.3528, 0.7302], ["Al", 0.4873, 0.3809, 0.566], ["N", 0.8543, 0.4118, 0.4345], ["O", 0.3074, 0.5143, 0.9541], ["N", 0.056, 0.7576, 0.6601], ["Al", 0.7266, 0.5562, 0.8315], ["Al", 0.8907, 0.4771, 0.6386], ["Al", 0.0245, 0.5126, 0.7281], ["N", 0.9459, 0.9787, 0.4681], ["Si", 0.196, 0.75, 0.8692], ["O", 0.6588, 0.2645, 0.4566], ["O", 0.2156, 0.5877, 0.524], ["O", 0.0236, 0.4922, 0.6707], ["O", 0.4985, 0.7659, 0.7463], ["Al", 0.6981, 0.1448, 0.7613], ["Al", 0.2612, 0.7001, 0.5752], ["Al", 0.0525, 0.0275, 0.7542], ["O", 0.2379, 0.2679, 0.8109], ["Al", 0.2215, 0.1102, 0.488], ["N", 0.2511, 0.893, 0.8859], ["O", 0.9303, 0.2621, 0.9673], ["Al", 0.3959, 0.8884, 0.6244], ["Al", 0.6601, 0.9939, 0.6397], ["Al", 0.7728, 0.4727, 0.7025], ["Al", 0.3801, 0.8563, 0.7241], ["Al", 0.3871, 0.1307, 0.6151], ["Si", 0.7771, 0.8316, 0.5733], ["Al", 0.6136, 0.8508, 0.7783], ["N", 0.6585, 0.1754, 0.9827], ["O", 0.8157, 0.6021, 0.6691], ["O", 0.1179, 0.0713, 0.5322], ["N", 0.0158, 0.987, 0.9109], ["O", 0.3712, 0.8721, 0.4291], ["Al", 0.3245, 0.4919, 0.8953], ["Si", 0.2156, 0.9655, 0.5518], ["Al", 0.639, 0.2702, 0.8239], ["O", 0.4829, 0.252, 0.6037], ["Al", 0.7778, 0.2655, 0.9488], ["O", 0.2815, 0.6339, 0.8764], ["Al", 0.3743, 0.9196, 0.9281], ["O", 0.227, 0.8228, 0.7397], ["Si", 0.5323, 0.0002, 0.8522], ["N", 0.1638, 0.8333, 0.5691], ["O", 0.2286, 0.7027, 0.455], ["N", 0.8128, 0.7095, 0.4648], ["Al", 0.874, 0.7559, 0.6571], ["N", 0.7976, 0.2247, 0.8021], ["O", 0.8226, 0.6929, 0.8247], ["N", 0.5526, 0.2372, 0.7727], ["N", 0.0199, 0.6538, 0.7578], ["O", 0.5403, 0.5419, 0.5395], ["N", 0.5741, 0.6012, 0.9821], ["O", 0.0351, 0.7378, 0.5024], ["O", 0.6222, 0.4223, 0.5983], ["O", 0.5536, 0.2936, 0.5234], ["O", 0.3209, 0.0162, 0.585], ["O", 0.1667, 0.0222, 0.7898], ["N", 0.1882, 0.5692, 0.6013], ["Al", 0.7865, 0.5382, 0.4693], ["O", 0.3155, 0.8576, 0.6716], ["N", 0.4138, 0.7538, 0.5929], ["O", 0.6715, 0.9197, 0.5926], ["Al", 0.1886, 0.2659, 0.7608], ["O", 0.8879, 0.424, 0.7393], ["O", 0.8134, 0.1848, 0.8996], ["Al", 0.4713, 0.48, 0.9573], ["O", 0.4287, 0.8075, 0.9615], ["O", 0.3004, 0.97, 0.5077], ["Al", 0.6084, 0.634, 0.7492], ["O", 0.0578, 0.5316, 0.4598], ["O", 0.6685, 0.9879, 0.7546], ["O", 0.4036, 0.0217, 0.8195], ["O", 0.1066, 0.0074, 0.7005], ["Al", 0.9269, 0.0644, 0.5168], ["O", 0.9294, 0.914, 0.7558], ["N", 0.8593, 0.2144, 0.5289], ["O", 0.3172, 0.1991, 0.7363], ["N", 0.7862, 0.3571, 0.6613], ["O", 0.0779, 0.393, 0.5472], ["Al", 0.4267, 0.8893, 0.484], ["O", 0.8423, 0.9054, 0.5335]]}, "definitions": "The barrier for holes is the channel's valence edge less the insulator's, and that for electrons is the insulator's conduction edge less the channel's. By our own rule, the glass's valence edge passes over one filled level for every 20 anions, which in oxides usually puts it 0.2 to 0.7 eV under the highest, and with nitrogen can put it further. Its conduction edge passes over up to as many empty levels that are spread over fewer than ten atoms.", "run_times": ["r²SCAN and HSE06 on the channel's crystal in our DFT code (8 atoms): 26 s on 16 vCPUs (Intel Xeon).", "melt, quench and vibrations of the glass with PET-MAD, 6 runs (127 atoms): 1,505 to 2,962 s each on 4 vCPUs (AMD EPYC, Intel Xeon).", "r²SCAN relaxation of the glass in our DFT code, 6 runs (127 atoms): 155 to 329 s each on 16 vCPUs (Intel Xeon).", "levels of the glass in our DFT code, once with HSE06 and twice with dielectric-dependent PBE0, 6 runs (127 atoms): 204 to 456 s each on 16 vCPUs (Intel Xeon).", "melt and quench of the insulator on the channel with PET-MAD, 10 runs (245 atoms): 683 to 1,136 s each on 16 vCPUs (AMD EPYC, Intel Xeon).", "r²SCAN relaxation of the stack in our DFT code, 10 runs (245 atoms): 133 to 313 s each on 16 vCPUs (Intel Xeon)."]}